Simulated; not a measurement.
{"formula": "C6H12CaO12Zn", "space_group": "C2/c", "property": "band gap under pressure", "method": {"name": "r²SCAN+rVV10, from cells of slightly less and more volume with the shape and atoms relaxed, at 0 K", "program": "dft", "known_error": "In our tests of r²SCAN on nine mostly stiff crystals without moments, the gap's dE/d ln V was on average 1.0 eV from the measured one and its dE/dP 7 meV per GPa, though a soft crystal's error per GPa can be many times that."}, "notes": ["Its molecules, chains or layers are only weakly bound to one another, so the modulus, and any slope per GPa, is rough.", "The remaining notes are on the crystal's structure and ground state.", "The gap in r²SCAN+rVV10 is typically 20 to 30% too narrow, by our tests."], "caution": "Some of these results are doubtful; see the notes after them.", "values": {"gap_slope_with_pressure_meV_per_GPa": -6.4, "gap_slope_with_log_volume_eV": 0.19, "least_direct_gap_slope_with_log_volume_eV": 0.18, "hydrostatic_bulk_modulus_GPa": 30.2}, "structure": {"cell": {"a": 13.425, "b": 7.555, "c": 12.978, "beta": 120.24}, "sites": [["Ca", "4e", 0, 0.1248, 0.25], ["Zn", "4c", 0.25, 0.25, 0], ["H", "8f", 0.039, 0.192, 0.9738], ["H", "8f", 0.1008, 0.3065, 0.0901], ["H", "8f", 0.1133, 0.3802, 0.6247], ["H", "8f", 0.1485, 0.3299, 0.4512], ["H", "8f", 0.1676, 0.1418, 0.5092], ["H", "8f", 0.2533, 0.3363, 0.7441], ["C", "8f", 0.1267, 0.169, 0.7396], ["C", "8f", 0.1575, 0.4973, 0.2912], ["C", "8f", 0.1626, 0.3495, 0.7194], ["O", "8f", 0.0715, 0.0696, 0.6512], ["O", "8f", 0.109, 0.2215, 0.4522], ["O", "8f", 0.1028, 0.2749, 0.0182], ["O", "8f", 0.1129, 0.3561, 0.2358], ["O", "8f", 0.1525, 0.1168, 0.8436], ["O", "8f", 0.2009, 0.4877, 0.9032]], "relaxed_in": "r²SCAN+rVV10", "starting_structure": "a measured one from the Crystallography Open Database"}, "ground_state": {"method": "r²SCAN+rVV10", "program": "dft", "energy_above_hull_meV_per_atom": 69, "band_gap_eV": 4.64, "magnetic_order": "none"}, "notes_on_the_results": {"notes": ["With 2% less and more volume (steps of 0.02 in ln V), and the shape and atoms relaxed, the pressure changes by +0.66 and −0.55 GPa, which is a bulk modulus of 30.2 GPa. Each 1% of volume changes a by 0.72%, b by 0.01% and c by 0.27%, and the angles too.", "The r²SCAN+rVV10 gap changes by −4 meV when squeezed and by +3 meV when stretched, so dE/d ln V is 0.19 eV and dE/dP is −6.4 meV per GPa.", "The least direct gap changes by −4 meV when squeezed and by +3 meV when stretched, so its dE/d ln V is 0.18 eV and its dE/dP is −6.1 meV per GPa.", "A slope of under 1 eV in the volume is within the method's error, so even its sign is unsure.", "The remaining notes are on the crystal's structure and ground state.", "Its volume ends 6% smaller than in the measured structure from which it began. The calculation leaves out thermal and zero-point expansion."]}, "run_times": {"this_property": ["r²SCAN+rVV10 relaxation in a fixed cell, 9 runs (64 atoms, 75 k-points): from 31 s (1 step) to 2.1 min (4 steps) on 16 vCPUs, summing to 8.7 min.", "r²SCAN+rVV10 single point with band energies, 3 runs (64 atoms, 18 k-points, bands at 35 k-points): 12 to 19 s each on 16 vCPUs (AMD EPYC), summing to 47 s.", "Together these used 2.5 vCPU-hours."]}}